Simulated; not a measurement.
{"formula": "Dy2OS2", "space_group": "P2_1/c", "property": "band gap", "method": {"name": "HSE06, without phonons or spin–orbit coupling", "program": "our DFT code", "known_error": "In our tests on six semiconductors with 4f electrons in the core, HSE06's gap was narrower than the measured one, mostly an edge of absorption, by 0.35 eV on average and by up to 0.6."}, "notes": ["HSE06's band edges were sought on its k-mesh, at points where the ground state's bands lie at or near their edges, and where its own levels pointed to a narrower gap. So a place that symmetry doesn't fix is usually taken from those bands, and is only rough.", "Real 4f levels can lie within the gap, and absorb light below it.", "Coordinates of k are in the reciprocal axes of the conventional cell.", "The remaining notes are on the crystal's structure and ground state.", "Dy is calculated as trivalent, with its 4f electrons held in the core, so their moment and levels are left out. Its PAW file is pslibrary's, regenerated with an added f projector that was set by agreement with VASP."], "values": {"band_gap_eV": 3.54, "gap_type": "indirect", "valence_top_at": "Γ", "conduction_bottom_at": "near k = (0.46, 0.33, −0.02)", "least_direct_gap_eV": 3.64, "least_direct_gap_at": "Γ"}, "structure": {"cell": {"a": 8.256, "b": 6.879, "c": 6.849, "beta": 99.44}, "sites": [["Dy", "4e", 0.0763, 0.1434, 0.3218], ["Dy", "4e", 0.3613, 0.5539, 0.2497], ["O", "4e", 0.1166, 0.0871, 0.6498], ["S", "4e", 0.1801, 0.6344, 0.5754], ["S", "4e", 0.4236, 0.2229, 0.4697]], "relaxed_in": "r²SCAN", "starting_structure": "a measured one from the Crystallography Open Database"}, "ground_state": {"method": "r²SCAN", "program": "our DFT code", "energy_above_hull_meV_per_atom": 9, "band_gap_eV": 2.94, "magnetic_order_without_4f_moments": "none"}, "run_times": {"this_property": ["Our DFT code, HSE06 single point with band energies (20 atoms, 30 k-points, bands at 7 k-points): 6.2 min on 16 vCPUs (AMD EPYC)."]}}